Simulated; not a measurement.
{"formula": "TbN", "space_group": "Fm-3m", "property": "the elastic constants, and the bulk, shear and Young's moduli, in HSE06+D3", "method": {"name": "small strains in HSE06, starting from the crystal as relaxed in HSE06+D3", "program": "dft", "run_in": "HSE06+D3", "as_run": ["The DFT code strained the relaxed crystal in HSE06+D3. Its stresses aren't corrected for its coarse k-mesh, since r²SCAN may not hold this insulator's state."], "in_general": "The crystal is relaxed in HSE06, with D3 dispersion if its ground state is in HSE06+D3 or has layers, chains or molecules, and strained slightly along each independent direction, in its magnetic order. Each cell's atoms are relaxed on a coarse k-mesh, and r²SCAN's change of stress on a fine one corrects for that, except in magnetic, correlated or nearly gapless insulators. The moduli are Hill's means at 0 K. The DFT code relaxes the crystal and each strained cell's atoms, and gives the stresses. Our own scripts combine them and fit the constants.", "caveats": ["Our PAW files hold the 4f electrons of Tb in the core, as those of a trivalent ion, so its 4f moments and levels are left out unless a method treats that shell by name."]}, "notes": ["The DFT code strained the relaxed crystal in HSE06+D3. Its stresses aren't corrected for its coarse k-mesh, since r²SCAN may not hold this insulator's state."], "values": {"bulk_modulus_in_HSE06+D3_in_GPa": 185, "shear_modulus_in_HSE06+D3_in_GPa": 140, "Young's_modulus_in_HSE06+D3_in_GPa": 336}, "structure": {"cell": {"a": 4.871}, "sites": [["Tb", "4a", 0, 0, 0], ["N", "4b", 0.5, 0.5, 0.5]], "relaxed_in": "HSE06+D3", "starting_structure": "a measured one from the Crystallography Open Database"}, "notes_on_the_results": {"notes": ["Elastic constants in GPa (atoms relaxed under strains of about 1%): C₁₁ = 390, C₁₂ = 81.9, C₄₄ = 132.", "A polycrystal, by Hill's mean: bulk modulus 185 GPa, shear modulus 140 GPa, Young's modulus 336 GPa, Poisson's ratio 0.20."]}, "run_times": {"this_calculation": ["HSE06+D3 relaxation in a fixed cell for the elastic constants, 3 runs (2 atoms, 7×7×7 k-mesh, 1 step): 6 to 12 s each on 16 vCPUs, summing to 27 s."]}}